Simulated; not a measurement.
{"formula": "Ra2AcIrO6", "space_group": "C2/m", "property": "relaxed structure and formation energy", "method": {"name": "r²SCAN", "program": "our DFT code", "known_error": "On oxides and halides in our tests, it missed measured formation enthalpies by 0.07 eV per atom and volumes by 1% on average."}, "notes": ["A learned potential took the relaxation's first steps, and DFT finished it. No distortion of lower symmetry was looked for, except any that an order of spins or orbitals brings, so the crystal may be unstable against one.", "The values with spin–orbit coupling rest on a further run, with no atom moved and the spins started along c. All the others leave it out. In our tests on six compounds, our DFT code and VASP differed by 0.01 eV per atom on average in the coupling's effect on the formation energy.", "The hull is built from a list of measured and predicted phases of these elements, in the same method. Most of those were relaxed by a learned potential and then loosely by DFT, which in a few left the potential's cell as it was.", "In our tests the cohesive energies of 22 transition metals missed by 0.4 eV per atom on average, and a compound carries its elements' errors in proportion.", "The states at the Fermi level are averaged over about 0.1 eV.", "A label such as O1 counts that element's sites, in the structure's order.", "The formation energy is relative to bcc Ra, fcc Ac, fcc Ir and O₂ molecules.", "Nearly all the compounds of Ra from which the hull is built are copies of like elements' compounds, so a missing competing phase is likelier than usual.", "Radium and actinium have no stable isotopes, so this crystal is radioactive.", "Without a U, r²SCAN can turn an insulating oxide or halide with moments into a metal.", "The magnetic orders were compared without spin–orbit coupling, which is strong on Ir, and can change which is lowest.", "r²SCAN can give a metal moments that are too large, or that the real one lacks, and can choose the wrong order."], "caution": "Some of these results are doubtful; see the notes after them.", "values": {"formation_energy_eV_per_atom": -2.427, "energy_above_hull_meV_per_atom": 0, "cohesive_energy_eV_per_atom": 5.49, "band_gap_eV": 0.0, "states_at_fermi_level_per_eV_per_atom": 0.36, "unenhanced_sommerfeld_coefficient_mJ_per_K2_per_mol_of_atoms": 0.84, "density_g_per_cm3": 9.52, "volume_Å3_per_atom": 16.88, "magnetic_order": "ferromagnetic", "kind_of_order_is_decided_in_this_method": true, "net_moment_μB_per_formula_unit": 2.0, "formation_energy_with_spin_orbit_eV_per_atom": -2.443, "band_gap_with_spin_orbit_eV": 0.0, "states_at_fermi_level_with_spin_orbit_per_eV_per_atom": 0.13, "dimensions_of_bonding": 3, "is_polar": false, "nearest_neighbours_Å": {"Ir–O": 1.97, "Ac–O": 2.42, "Ra–O": 3.01}, "neighbours": {"Ra": "12 O at 3.01 to 3.23 Å [RaO₁₂ cuboctahedron]", "Ac": "6 O at 2.42 Å [AcO₆ octahedron]", "Ir": "6 O at 1.97 Å [IrO₆ octahedron]", "O1": "1 Ir at 1.97 Å, 1 Ac at 2.42 Å and 4 Ra (1 at 3.01, 2 at 3.10 and 1 at 3.23 Å)", "O2": "1 Ir at 1.97 Å, 1 Ac at 2.42 Å and 4 Ra at 3.05 to 3.17 Å"}, "shortest_distances_of_other_pairs_Å": {"Ra–Ir": 3.79, "Ra–Ac": 3.8}, "lowest_mixture_of_other_formulas": [{"formula": "Ra3IrO6", "space_group": "C2/m", "share_of_atoms": 0.4, "formation_energy_eV_per_atom": -2.11, "structure_is_by_analogy": true}, {"formula": "Ra4AcIr3O12", "space_group": "C2/m", "share_of_atoms": 0.4, "formation_energy_eV_per_atom": -2.118, "structure_is_by_analogy": true}, {"formula": "Ac2O3", "space_group": "P-3m1", "share_of_atoms": 0.2, "formation_energy_eV_per_atom": -3.6, "structure_is_from": "the Materials Project"}], "energy_above_that_mixture_meV_per_atom": -17}, "structure": {"cell": {"a": 10.75, "b": 6.191, "c": 6.217, "beta": 125.32}, "sites": [["Ra", "4i", 0.2492, 0, 0.7493], ["Ac", "2a", 0, 0, 0], ["Ir", "2d", 0, 0.5, 0.5], ["O", "4i", 0.2757, 0, 0.2581], ["O", "8j", 0.0087, 0.2756, 0.2847]], "relaxed_in": "r²SCAN", "before_relaxation": {"source": "a guess, made by putting other elements into another crystal's structure, with its cell estimated from like compounds, by learned potentials and a fit to DFT's volumes", "space_group": "C2/m", "cell": {"a": 10.667, "b": 6.153, "c": 6.224, "beta": 125.16}, "sites": [["Ra", "4i", 0.2484, 0, 0.7457], ["Ac", "2a", 0, 0, 0], ["Ir", "2d", 0, 0.5, 0.5], ["O", "4i", 0.2723, 0, 0.2245], ["O", "8j", 0.0259, 0.2705, 0.2985]]}}, "notes_on_the_results": {"notes": ["Through its 12 O, Ra shares faces with 6 Ra, 4 Ac and 4 Ir, and corners with 12 Ra. Through its 6 O, Ac shares faces with 8 Ra, and corners with 6 Ir. Through its 6 O, Ir shares faces with 8 Ra, and corners with 6 Ac.", "Another structure of this formula, one built by analogy with a form of Ba₂LaIrO₆, in space group R-3, is level with the crystal, and has nearly the same volume.", "The relaxed crystal is itself among the listed phases, one built by analogy with a form of Ba₂LaIrO₆.", "By the formula's charges, its Ir has four 5d electrons, and in an octahedron spin–orbit coupling usually leaves such an ion with no moment (J = 0). So the real crystal may well have no moments on Ir, and no order of them. In our tests K₂OsBr₆ and Ba₂YIrO₆ kept their moments even with the coupling, though both are really non-magnetic (Warzanowski et al., doi:10.1103/PhysRevB.108.125120, 2023; and Hammerath et al., arXiv:1707.06027, 2017)."]}, "run_times": {"relaxation_and_ground_state": ["The learned potential PET-MAD, first guess at the structure, which DFT may not use (10 atoms): 9 s on 4 vCPUs (AMD EPYC).", "Our DFT code, r²SCAN single point, 4 runs (10 atoms): from 28 s (162 k-points, light settings) to 67 s (162 k-points, spin-polarised, light settings) on 4 vCPUs (Intel Xeon), summing to 3.5 min.", "Our DFT code, r²SCAN single point, 9 runs (spin-polarised, light settings): from 13 s (10 atoms, 180 k-points) to 1.8 min (20 atoms, 96 k-points) on 16 vCPUs, summing to 7.3 min.", "Our DFT code, r²SCAN single point (40 atoms, 64 k-points, spin-polarised, light settings): 3.9 min on 32 vCPUs (Intel Xeon).", "Our DFT code, r²SCAN relaxation, 5 runs (spin-polarised): from 1.8 min (10 atoms, 8×8×8 k-mesh, 2 steps) to 7.1 min (20 atoms, 256 k-points, 2 steps) on 16 vCPUs (Intel Xeon), summing to 19 min.", "Our DFT code, r²SCAN single point, with its SCF unconverged (40 atoms, 64 k-points, spin-polarised, light settings): 8.3 min on 16 vCPUs (Intel Xeon).", "Our DFT code, r²SCAN relaxation, unconverged (20 atoms, 108 k-points, spin-polarised, 30 steps): 25 min on 16 vCPUs (Intel Xeon).", "Our DFT code, r²SCAN single point with band energies, 2 runs (10 atoms, 8×8×8 k-mesh, spin-polarised): 74 s (bands at 54 k-points) and 2.0 min (bands at 353 k-points) on 16 vCPUs (Intel Xeon).", "Our DFT code, r²SCAN single point with density of states (10 atoms, 5×5×5 k-mesh, 10×10×10 k-mesh for the density of states, spin-polarised): 34 s on 16 vCPUs (Intel Xeon).", "Our DFT code, r²SCAN+SOC single point with density of states (10 atoms, 5×5×5 k-mesh, 10×10×10 k-mesh for the density of states): 4.9 min on 16 vCPUs (Intel Xeon).", "Together these used 21 vCPU-hours."]}}